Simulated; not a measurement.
{"formula": "VCoGa5", "space_group": "P4/mmm", "property": "electric field gradients and quadrupole couplings", "method": {"name": "r²SCAN", "program": "dft", "known_error": "In our tests on 74 crystals, none a known magnet or with a U, 83 quadrupole couplings lay typically 10% from the measured ones, but small ones can be far off, and in four salts with nearly degenerate d orbitals Fe's Mössbauer splittings were mostly 1.6 to 3 times too large."}, "notes": ["The gradients are for atoms at rest. Vzz is the tensor's principal value of largest size. A coupling is the size of eQVzz/h, for the isotope's tabulated quadrupole moment Q (Stone, IAEA, INDC(NDS)-0833, 2021). A site's number counts its element's sites in the structure's order.", "The gradients are those of the magnetic state, whose order, uneven filling of the orbitals or slight distortion can give a site a gradient or an asymmetry that the structure's symmetry forbids. Where it makes a site's atoms differ, the largest is given. An NQR line leaves out the hyperfine field of that order, which would split it.", "The remaining notes are on the crystal's structure and ground state.", "r²SCAN puts the magnetic metals Cr, Fe and Co too low in energy beside many of their compounds, so one that has been made can seem unstable, most of all where that element is among its competing phases.", "r²SCAN can give a metal moments that are too large, or that the real one lacks, and can choose the wrong order."], "caution": "Some of these results are doubtful; see the notes after them.", "values": {"sites": {"V": {"Vzz_1e21_V_per_m2": null}, "Co": {"Vzz_1e21_V_per_m2": 1.31, "asymmetry": 0.0, "isotope": "59Co", "quadrupole_coupling_size_MHz": 13.3, "highest_NQR_line_MHz": 2.85}, "Ga1": {"Vzz_1e21_V_per_m2": 2.04, "asymmetry": 0.0, "Vzz_axis": "along c", "isotope": "69Ga", "quadrupole_coupling_size_MHz": 8.45, "highest_NQR_line_MHz": 4.22}, "Ga2": {"Vzz_1e21_V_per_m2": 10.8, "asymmetry": 0.61, "Vzz_axis": "at right angles to c", "isotope": "69Ga", "quadrupole_coupling_size_MHz": 44.8, "highest_NQR_line_MHz": 23.8}}}, "structure": {"cell": {"a": 4.062, "c": 6.241}, "sites": [["V", "1a", 0, 0, 0], ["Co", "1b", 0, 0, 0.5], ["Ga", "1c", 0.5, 0.5, 0], ["Ga", "4i", 0, 0.5, 0.2928]], "relaxed_in": "r²SCAN", "starting_structure": "a calculated one from the Alexandria database"}, "ground_state": {"method": "r²SCAN", "program": "dft", "energy_above_hull_meV_per_atom": 77, "magnetic_order": "antiferromagnetic"}, "notes_on_the_results": {"notes": ["In 10²¹ V/m², Vzz comes out as −0.03 (asymmetry 0.00) at V. That isn't given as a value, since it changes much with the k-points.", "By Löwdin's projections, Ga1's p orbital along the axis of Vzz holds 0.72 electrons, and the two across it 0.79 each on average; Ga2's p orbital along the axis of Vzz holds 0.58 electrons, and the two across it 0.80 each on average. These counts move charge from anions to cations, so they compare only between sites with like neighbours, and to about 0.03 electron. In our tests such counts followed large changes of a gradient, but not always those of about 10%.", "At Co, a coarser mesh of k-points may change the gradient by up to a quarter, or by 0.04 × 10²¹ V/m² where it is small."]}, "run_times": {"this_property": ["r²SCAN single point with electric field gradients, 2 runs (14 atoms, spin-polarised): 29 s (432 k-points) and 31 s (968 k-points) on 16 vCPUs (Intel Xeon).", "r²SCAN single point (14 atoms, 432 k-points, spin-polarised): 37 s on 16 vCPUs (Intel Xeon).", "Together these used 26 vCPU-minutes."]}}